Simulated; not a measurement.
{"formula": "TaCo4Zn", "space_group": "F-43m", "property": "magnetic ground state among collinear orders", "method": {"name": "r²SCAN", "program": "dft", "known_error": "On metals of V to Ni other than oxides and halides in our tests, it told rightly whether a magnet has a net moment or is an antiferromagnet in 82 of 96, made strong magnets' net moments 14% too large on average, and gave moments to 13 of 22 that have no magnetic order. Its competing phases and elements may have used any of our builds. Put on one zero, their energies agreed within 0.13 meV per atom in nine of ten, but about one magnetic run in fifty ended in another state."}, "notes": ["The moments are spins alone, and a site's is that within a sphere whose radius is about 0.4 of its atom's shortest bond.", "The values with spin–orbit coupling rest on a further run, with no atom moved and the spins started along c. All the others leave it out.", "Moments that are too large can reverse the polarisation's sign, as they do in iron.", "r²SCAN puts the magnetic metals Cr, Fe and Co too low in energy beside many of their compounds, so one that has been made can seem unstable, most of all where that element is among its competing phases.", "In our tests r²SCAN made most magnetic metals' net moments too large, a few by over half. A weak moment can be several times too large, and even a large one may not be real."], "caution": "Some of these results are doubtful; see the notes after them.", "values": {"magnetic_order": "ferromagnetic", "kind_of_order_is_decided_in_this_method": true, "net_moment_μB_per_formula_unit": 5.19, "magnetisation_T": 0.82, "site_moments_μB": {"Ta": -0.43, "Co": 1.55, "Zn": -0.03}, "spin_polarisation_at_fermi_level_percent": -56, "with_spin_orbit": {"sizes_of_spin_moments_μB": {"Ta": 0.41, "Co": 1.55}, "net_spin_moment_μB_per_formula_unit": 5.25}, "without_it_on_the_same_k_points": {"sizes_of_spin_moments_μB": {"Ta": 0.41, "Co": 1.56}, "net_spin_moment_μB_per_formula_unit": 5.25}, "list_of_orders": [{"order": "parallel spins", "energy_meV_per_magnetic_atom": 0}, {"order": "spins opposed in 1/4 of the Co–Co pairs at 2.35 Å and half at 4.07 Å", "energy_meV_per_magnetic_atom": 37}, {"order": "spins opposed in 1/3 of the Co–Co pairs at 2.35 Å and 2/3 at 4.07 Å", "energy_meV_per_magnetic_atom": 76}, {"order": "spins opposed in 2/3 of the Co–Co pairs at 2.35 Å and 2/3 at 4.07 Å (0.9 μB on Co)", "energy_meV_per_magnetic_atom": 129}]}, "structure": {"cell": {"a": 6.65}, "sites": [["Ta", "4a", 0, 0, 0], ["Co", "16e", 0.6254, 0.6254, 0.6254], ["Zn", "4c", 0.25, 0.25, 0.25]], "relaxed_in": "r²SCAN", "starting_structure": "a calculated one from the Alexandria database"}, "ground_state": {"method": "r²SCAN", "program": "dft", "energy_above_hull_meV_per_atom": 105}, "notes_on_the_results": {"notes": ["By their coarse meshes of k-points, the list's energies can be several meV off.", "The polarisation is averaged over about 0.1 eV, and is negative since it favours the minority spin.", "The opposed moments on Ta are too small to count in the order's name, and over 0.5 μB they would make it ferrimagnetic.", "This is the lowest state found from nine collinear starts. The list's distances and energies, per Co, are from rougher runs with fewer k-points, on the structure relaxed from parallel spins. With the two compared states relaxed and with the full k-points, the best other state lies 22 meV per Co higher. The list leaves out further states, from +51 up.", "The best other state, which lay at +37 meV per Co in the rougher runs, has relaxed into a structure that differs from the ground state's by a strain of up to 1.7% and shifts of up to 0.05 Å. A start with parallel spins that is relaxed from there reaches no clearly lower form."]}}